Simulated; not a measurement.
{"material": "amorphous SiO₂/largely crystalline HfO₂ with an oxide layer of 50% Rb and 50% Ta", "family": "dipole layers between amorphous silica and largely crystalline hafnia", "design": {"dopant": "Rb", "codopant": "Ta", "share": 50}, "added_cations_1e14_per_cm2": {"Rb": 3.63, "Ta": 3.63}, "method": "Learned potentials made this structure. NEP89 quenched the two films, and PET-MAD relaxed them, and then, with every mass set to 25 u, melted the middle of the stack at 5000 K, held it at 3200 K for 4.5 ps, cooled it to 1400 K in 9 ps and then to 100 K, and relaxed it. r²SCAN at 500 eV (PAW, Γ point, dipole correction) then relaxed it for up to 12 steps, towards 0.12 eV/Å. Atoms tagged 0 stayed where the potentials put them, and those tagged 2 moved as one body. The undoped stacks' and crystalline oxides' values were calculated beforehand in the DFT code, with the same PAW files. A threshold shift is the vacuum step of a blank, which is the same stack with a layer of HfO₂, less this stack's.", "check_against_measurements": "This method missed its check: for six elements, differences between mean shifts were 0.32 V off, where 0.25 was allowed and predicting no change gives 0.44. That supports a large change's direction, and not its size. The other quantities are unchecked. No measured shift was compared for Rb.", "limits": "There is no silicon channel, gate metal or fixed charge, and the layer was put at the interface by hand. The potentials have no explicit long-range electrostatics. PET-MAD's energies favour large dipoles more than r²SCAN's do, so it probably exaggerates differences between layers. The slab's free faces can set its gap. The melt's height is fixed by an assumed volume for each oxide, which the added thickness mostly repeats.", "note": "This is one small glass. Its step scatters from glass to glass by 0.6 to 1.2 V, depending on the layer, so only the mean of many is a prediction. A state's shares are as the DFT code divides it among the atoms, and another division would give other shares.", "zero_of_the_shifts": "The blank only adds HfO₂ to HfO₂, which should shift nothing, yet its vacuum step lies 0.26 ± 0.05 V from that of the stack with no layer, for an unknown cause. So the zero of these shifts is unsure by about that much, and those from the blank were mostly more negative than the measured ones.", "threshold_shift_of_all_cells_V": {"mean": -1.18, "standard_error": 0.084, "cells": 128, "mean_from_the_stack_with_no_layer": -0.916}, "r2SCAN": {"vacuum_step_hafnia_less_silica_eV": -1.166, "slab_gap_eV": 3.571, "highest_filled_state_shares": {"O": 0.95, "Si": 0.01, "Hf": 0.02, "Rb": 0.01, "Ta": 0.01}, "lowest_empty_state_shares": {"O": 0.39, "Si": 0.0, "Hf": 0.12, "Rb": 0.0, "Ta": 0.49}, "threshold_shift_V": -0.474, "largest_force_left_eV_per_angstrom": 0.068, "dopants": {"Rb": {"effective_coordination_number": 6.44, "oxygen_bond_angstrom": 3.008, "share_of_its_oxygens_on_Si": 0.48, "share_of_its_oxygens_on_Hf": 0.52}, "Ta": {"effective_coordination_number": 5.34, "oxygen_bond_angstrom": 1.96, "share_of_its_oxygens_on_Si": 0.29, "share_of_its_oxygens_on_Hf": 0.67}}, "Si_O_Si_bridges": 44, "oxygens_on_one_Si": 8, "O_O_bonds": 0}, "HSE06_on_that_structure": {"vacuum_step_hafnia_less_silica_eV": -1.335, "slab_gap_eV": 4.653}, "structure_from_the_learned_potentials": {"cell_angstrom": [10.5, 10.5, 30.0], "elements": "O O Si O Si O Si O O O O Si O Si O O Si O O O O O O Si O O O O Si O O O Si Si Si O O Si O O Si O Si O O Si Si O O Si O Si Si O Si Si O O O O O O O O O O O Si O O Si Si O O Hf Hf O O O Hf Hf O O O O Hf Hf O Hf O Hf Hf O O O O O O O Hf Hf O O O O O O O O O Hf Hf O O O Hf Hf O O Hf O Hf O O O O Hf O Hf Hf O Hf Hf O O O O O Hf O Hf O O O Rb O O Ta O O O Rb Rb O O Ta O O O Ta O Ta Rb O", "tags": "00001100111011010101000000110000100001011011001110101111010001100100101011122122111212212221211121221111211112211212122221222111222112221212122111111111111111111111", "positions_angstrom": [[2.664, 7.051, 7.714], [5.564, 3.476, 8.186], [6.219, 0.589, 7.216], [2.446, 10.055, 9.126], [4.109, 4.347, 11.951], [6.293, 0.126, 10.581], [6.163, 3.412, 6.685], [1.375, 8.033, 5.682], [8.292, 9.691, 11.877], [6.706, 6.451, 10.212], [10.408, 8.227, 12.244], [8.824, 4.387, 7.503], [4.932, 5.765, 12.038], [0.338, 1.917, 13.567], [7.292, 1.156, 8.328], [0.292, 5.606, 11.476], [5.41, 6.345, 6.192], [4.153, 7.167, 10.026], [6.736, 7.254, 5.882], [0.01, 10.041, 10.353], [0.376, 8.959, 7.933], [8.032, 5.595, 8.183], [9.531, 3.603, 8.744], [0.558, 3.048, 8.766], [3.46, 4.846, 8.764], [6.916, 9.828, 6.481], [2.027, 2.071, 12.89], [8.014, 2.227, 10.818], [0.179, 8.973, 6.335], [4.008, 6.889, 5.498], [3.392, 2.081, 8.786], [5.607, 4.732, 5.868], [0.989, 4.121, 11.639], [7.649, 8.38, 6.673], [3.836, 6.4, 8.641], [9.908, 4.815, 6.363], [5.872, 1.86, 6.219], [9.924, 9.778, 11.871], [5.21, 6.528, 7.79], [1.262, 7.785, 10.101], [5.928, 9.638, 14.724], [7.77, 8.082, 8.284], [5.418, 6.947, 11.042], [9.223, 7.096, 10.141], [9.162, 8.438, 6.036], [3.307, 0.58, 8.164], [7.936, 6.798, 9.241], [0.012, 0.401, 12.864], [2.287, 4.518, 14.876], [0.934, 4.253, 6.257], [2.519, 4.617, 11.891], [4.21, 3.451, 9.05], [7.259, 1.247, 9.938], [6.116, 10.431, 13.283], [1.052, 9.238, 9.37], [6.668, 9.734, 11.922], [0.987, 2.714, 5.636], [4.609, 3.506, 10.631], [1.383, 4.032, 7.787], [1.86, 5.415, 5.624], [4.829, 0.07, 7.912], [1.046, 3.2, 10.282], [0.033, 3.38, 12.743], [2.594, 0.757, 6.708], [7.766, 3.491, 6.704], [9.485, 1.995, 14.616], [0.278, 0.039, 5.828], [2.464, 6.873, 6.094], [5.88, 8.319, 11.77], [0.528, 1.597, 8.017], [0.079, 7.123, 11.018], [1.073, 1.298, 6.487], [1.76, 6.492, 17.326], [5.86, 0.116, 16.037], [8.995, 5.095, 20.28], [2.641, 8.545, 24.082], [1.171, 8.548, 22.688], [3.369, 2.97, 16.557], [9.142, 8.556, 22.481], [2.643, 1.543, 24.081], [9.141, 8.689, 20.397], [7.064, 7.089, 17.004], [10.35, 6.878, 20.882], [1.495, 10.297, 24.502], [4.539, 5.998, 16.15], [2.642, 5.041, 24.079], [0.059, 3.295, 22.966], [10.493, 10.317, 20.832], [7.896, 5.047, 24.066], [3.94, 6.794, 24.451], [5.305, 6.796, 22.976], [4.15, 1.464, 20.069], [3.939, 10.294, 24.456], [10.318, 3.368, 20.851], [7.189, 8.627, 14.882], [5.578, 1.846, 18.696], [9.142, 1.546, 22.484], [4.727, 3.314, 20.864], [1.174, 5.044, 22.683], [5.303, 10.296, 22.978], [6.455, 6.682, 18.828], [6.931, 5.808, 14.412], [8.005, 10.3, 19.991], [0.072, 5.207, 19.077], [3.888, 8.55, 22.496], [2.805, 4.333, 19.043], [4.407, 3.487, 13.283], [7.859, 3.103, 20.128], [4.787, 10.243, 20.82], [6.417, 8.547, 22.682], [5.306, 3.295, 22.975], [10.262, 1.894, 16.502], [5.277, 5.024, 18.869], [6.42, 1.544, 22.689], [5.93, 2.922, 16.461], [0.061, 6.796, 22.964], [4.02, 8.399, 20.297], [9.192, 6.799, 24.434], [6.749, 10.294, 24.5], [7.894, 8.547, 24.067], [9.145, 5.048, 22.481], [7.009, 3.259, 18.152], [1.495, 3.296, 24.502], [9.191, 10.298, 24.444], [3.891, 1.542, 22.495], [10.346, 1.604, 18.882], [1.366, 0.086, 18.829], [7.899, 7.031, 20.183], [7.897, 1.545, 24.071], [0.057, 10.298, 22.968], [3.94, 3.291, 24.451], [1.128, 7.036, 19.112], [9.004, 1.466, 20.392], [6.42, 5.047, 22.681], [6.75, 3.299, 24.497], [1.498, 6.793, 24.497], [5.191, 6.659, 20.852], [9.19, 3.297, 24.437], [1.017, 3.35, 19.158], [3.891, 5.042, 22.495], [2.934, 4.993, 16.659], [1.173, 1.547, 22.686], [6.751, 6.798, 24.495], [3.447, 0.611, 18.147], [7.21, 3.052, 13.458], [2.157, 1.749, 19.927], [0.748, 3.475, 17.192], [4.048, 5.056, 20.326], [5.201, 8.228, 18.78], [7.88, 5.067, 18.544], [0.666, 0.133, 17.002], [9.66, 5.632, 15.552], [8.223, 9.723, 17.114], [3.925, 1.178, 14.978], [2.76, 6.573, 20.332], [6.045, 6.978, 15.401], [10.278, 8.53, 18.762], [1.255, 1.85, 15.025], [4.768, 8.48, 14.747], [4.692, 1.532, 16.775], [8.42, 2.265, 17.306], [2.971, 2.729, 14.393], [2.127, 9.439, 14.761], [2.275, 8.876, 19.435]]}, "structure_after_r2SCAN": {"cell_angstrom": [10.5, 10.5, 30.0], "elements": "O O Si O Si O Si O O O O Si O Si O O Si O O O O O O Si O O O O Si O O O Si Si Si O O Si O O Si O Si O O Si Si O O Si O Si Si O Si Si O O O O O O O O O O O Si O O Si Si O O Hf Hf O O O Hf Hf O O O O Hf Hf O Hf O Hf Hf O O O O O O O Hf Hf O O O O O O O O O Hf Hf O O O Hf Hf O O Hf O Hf O O O O Hf O Hf Hf O Hf Hf O O O O O Hf O Hf O O O Rb O O Ta O O O Rb Rb O O Ta O O O Ta O Ta Rb O", "tags": "00001100111011010101000000110000100001011011001110101111010001100100101011122122111212212221211121221111211112211212122221222111222112221212122111111111111111111111", "positions_angstrom": [[2.664, 7.051, 7.714], [5.564, 3.476, 8.186], [6.219, 0.589, 7.216], [2.446, 10.055, 9.126], [4.234, 4.243, 11.954], [6.369, 0.08, 10.598], [6.163, 3.412, 6.685], [1.375, 8.033, 5.682], [8.381, 9.554, 11.793], [6.741, 6.408, 10.201], [10.491, 8.142, 12.222], [8.824, 4.387, 7.503], [4.994, 5.694, 12.049], [0.617, 1.756, 13.55], [7.292, 1.156, 8.328], [0.414, 5.544, 11.484], [5.41, 6.345, 6.192], [4.169, 7.121, 10.045], [6.736, 7.254, 5.882], [0.063, 9.986, 10.348], [0.376, 8.959, 7.933], [8.032, 5.595, 8.183], [9.531, 3.603, 8.744], [0.558, 3.048, 8.766], [3.46, 4.846, 8.764], [6.916, 9.828, 6.481], [2.235, 1.874, 12.796], [8.224, 2.062, 10.806], [0.179, 8.973, 6.335], [4.008, 6.889, 5.498], [3.392, 2.081, 8.786], [5.607, 4.732, 5.868], [1.116, 4.055, 11.639], [7.649, 8.38, 6.673], [3.836, 6.4, 8.641], [9.908, 4.815, 6.363], [5.872, 1.86, 6.219], [10.002, 9.69, 11.855], [5.21, 6.528, 7.79], [1.305, 7.727, 10.056], [6.229, 9.287, 14.671], [7.77, 8.082, 8.284], [5.45, 6.872, 11.036], [9.28, 7.014, 10.121], [9.162, 8.438, 6.036], [3.307, 0.58, 8.164], [7.963, 6.79, 9.238], [0.078, 0.301, 12.86], [2.587, 4.145, 14.823], [0.934, 4.253, 6.257], [2.645, 4.514, 11.908], [4.21, 3.451, 9.05], [7.355, 1.173, 9.936], [6.334, 10.225, 13.314], [1.085, 9.195, 9.355], [6.768, 9.619, 11.881], [0.987, 2.714, 5.636], [4.693, 3.469, 10.594], [1.383, 4.032, 7.787], [1.86, 5.415, 5.624], [4.829, 0.07, 7.912], [1.099, 3.176, 10.263], [0.262, 3.263, 12.777], [2.594, 0.757, 6.708], [7.766, 3.491, 6.704], [9.875, 1.958, 14.713], [0.278, 0.039, 5.828], [2.464, 6.873, 6.094], [5.91, 8.255, 11.733], [0.528, 1.597, 8.017], [0.142, 7.047, 10.993], [1.073, 1.298, 6.487], [2.228, 6.128, 17.234], [6.233, -0.289, 16.016], [9.573, 4.673, 20.134], [3.226, 8.12, 23.944], [1.756, 8.124, 22.55], [3.834, 2.617, 16.42], [9.727, 8.132, 22.343], [3.228, 1.119, 23.943], [9.707, 8.292, 20.268], [7.565, 6.565, 16.749], [10.934, 6.503, 20.756], [2.081, 9.872, 24.364], [4.954, 5.591, 16.029], [3.227, 4.617, 23.941], [0.644, 2.87, 22.828], [11.068, 9.915, 20.699], [8.481, 4.622, 23.928], [4.525, 6.369, 24.313], [5.89, 6.371, 22.838], [4.679, 1.036, 19.984], [4.524, 9.87, 24.319], [10.88, 2.93, 20.736], [7.512, 8.295, 14.731], [6.056, 1.462, 18.583], [9.727, 1.121, 22.346], [5.303, 2.887, 20.747], [1.759, 4.619, 22.545], [5.888, 9.871, 22.84], [7.064, 6.222, 18.615], [7.201, 5.487, 14.104], [8.572, 9.895, 19.885], [0.703, 4.791, 19.039], [4.473, 8.125, 22.358], [3.412, 3.907, 18.916], [4.624, 3.276, 13.184], [8.4, 2.722, 20.061], [5.391, 9.816, 20.676], [7.003, 8.122, 22.544], [5.891, 2.87, 22.837], [10.753, 1.519, 16.517], [5.908, 4.562, 18.736], [7.005, 1.119, 22.551], [6.447, 2.531, 16.364], [0.646, 6.371, 22.826], [4.657, 7.978, 20.136], [9.778, 6.374, 24.296], [7.334, 9.869, 24.362], [8.48, 8.122, 23.929], [9.731, 4.623, 22.343], [7.513, 2.828, 18.066], [2.08, 2.871, 24.364], [9.776, 9.874, 24.306], [4.477, 1.118, 22.357], [10.931, 1.225, 18.781], [1.864, -0.375, 18.744], [8.512, 6.628, 19.952], [8.482, 1.12, 23.934], [0.642, 9.874, 22.831], [4.525, 2.866, 24.313], [1.72, 6.662, 19.044], [9.548, 1.082, 20.25], [7.005, 4.622, 22.543], [7.336, 2.874, 24.359], [2.083, 6.368, 24.359], [5.817, 6.222, 20.704], [9.775, 2.872, 24.299], [1.624, 2.93, 19.097], [4.477, 4.617, 22.357], [3.334, 4.614, 16.561], [1.759, 1.122, 22.548], [7.336, 6.373, 24.357], [3.934, 0.247, 18.036], [7.443, 2.708, 13.475], [2.701, 1.305, 19.884], [1.294, 3.081, 17.148], [4.669, 4.634, 20.188], [5.814, 7.772, 18.603], [8.502, 4.607, 18.376], [1.149, -0.274, 16.916], [10.024, 5.058, 15.17], [8.668, 9.267, 16.979], [4.34, 0.853, 14.855], [3.392, 6.16, 20.175], [6.413, 6.599, 15.222], [10.912, 8.205, 18.669], [1.628, 1.414, 14.934], [5.087, 8.12, 14.685], [5.138, 1.182, 16.683], [8.887, 1.673, 17.379], [3.298, 2.367, 14.32], [2.465, 9.082, 14.594], [2.905, 8.469, 19.322]]}, "run_times": ["melt and quench of 2 cells with the learned potential PET-MAD, 64 runs (164 atoms): 2,657 to 6,683 s each on 4 vCPUs (AMD EPYC, Intel Xeon).", "r²SCAN relaxation, 128 runs (164 atoms): 102 to 1,099 s each on 16 vCPUs (AMD EPYC, Intel Xeon).", "HSE06 single point, 4 runs (164 atoms): 450 to 1,037 s each on 16 vCPUs (AMD EPYC, Intel Xeon)."]}